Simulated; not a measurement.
{"formula": "SnBiSb", "space_group": "P3m1", "property": "orbital make-up of the electronic states", "method": {"name": "r²SCAN+rVV10, with Löwdin's projections of the states", "program": "our DFT code", "known_error": "In our tests on 61 crystals, our DFT code and VASP agreed within 0.05 eV on a centre and 1 point on a share nine times in ten, but another choice of orbitals often changes a share by 10 to 60% of itself, and typically moves a centre by 0.1 eV, or by 0.3 for an early metal's d and 0.7 for a metal's p."}, "notes": ["Our DFT code projects the states on free atoms' orbitals, made orthogonal by Löwdin's method, and our own script averages over energy, so counts and shares are approximate.", "A shell's centre is the mean energy of the middle 80% of its filled states, over all its element's atoms, and its marks are the means around their 10% and 90% points. Its count includes its share of the bonds, so a formally empty shell has one too.", "Energies are from the Fermi level, and states are counted down to −17 eV. A shell may have gaps between its marks, so its centre is a mean and needn't be a level. Weight in a distant band can pull a mark far out, and the centre too.", "Densities of states are of both spins, and are converged to about 5%, except beside narrow peaks and in dips. Those at the Fermi level are averaged over about 0.1 eV, so beside a steep edge they take in its tail.", "The rest of the states lies in shells that aren't named, such as most elements' outer s, or in no orbital, as between the atoms.", "These states are calculated without spin–orbit coupling, which would split Bi 6p, Sb 5p and Sn 5p."], "values": {"filled_shells": {"Sn 5s": {"electrons_per_atom": 1.6, "centre_eV": -6.99, "lower_mark_eV": -10.6, "upper_mark_eV": -2.4}, "Sn 5p": {"electrons_per_atom": 2.4, "centre_eV": -3.22, "lower_mark_eV": null, "upper_mark_eV": -0.6}, "Bi 6s": {"electrons_per_atom": 1.8, "centre_eV": -10.95, "lower_mark_eV": -12.4, "upper_mark_eV": -5.7}, "Bi 6p": {"electrons_per_atom": 3.1, "centre_eV": -2.91, "lower_mark_eV": -7.5, "upper_mark_eV": -0.5}, "Sb 5s": {"electrons_per_atom": 1.7, "centre_eV": -9.19, "lower_mark_eV": -11.6, "upper_mark_eV": -4.2}, "Sb 5p": {"electrons_per_atom": 3.2, "centre_eV": -3.03, "lower_mark_eV": -7.4, "upper_mark_eV": -0.9}}, "states_at_the_fermi_level_per_eV_per_atom": 0.53, "mean_states_per_eV_per_atom_in_ranges_from_the_fermi_level": {"−1.5 to 0 eV": 0.53, "−0.3 to 0 eV": 0.54, "0 to 0.3 eV": 0.52, "0 to 1.5 eV": 0.49}, "shares_at_the_fermi_level_percent": {"Bi 6p": 36, "Sn 5p": 28, "Sb 5p": 23, "Sn 5s": 4, "Sb 5s": 4, "Bi 6s": 2, "the rest": 2}, "states_at_the_fermi_level_per_eV_per_atom_of_its_element": {"Sn 5s": 0.067, "Sn 5p": 0.44, "Bi 6s": 0.035, "Bi 6p": 0.57, "Sb 5s": 0.065, "Sb 5p": 0.36}}, "structure": {"cell": {"a": 4.386, "c": 5.442}, "sites": [["Sn", "1a", 0, 0, 0], ["Bi", "1b", "1/3", "2/3", 0.3418], ["Sb", "1c", "2/3", "1/3", 0.6934]], "relaxed_in": "r²SCAN+rVV10", "starting_structure": "a calculated one from the Alexandria database"}, "ground_state": {"method": "r²SCAN+rVV10", "program": "our DFT code", "energy_above_hull_meV_per_atom": 64, "magnetic_order": "none"}, "notes_on_the_results": {"notes": ["Part of Sn 5p lies far down, among the s bands, which pull its lower mark down to −10.0 eV, so that isn't given as a value.", "Within 1.5 eV of the Fermi level the density of states, per eV and atom and averaged over about 0.1 eV, is highest (0.57) at −0.95 eV. Within 1.5 eV of the Fermi level it is lowest (0.47) at +1.00 eV."]}, "run_times": {"this_property": ["Our DFT code, r²SCAN+rVV10 single point with density of states (3 atoms, 567 k-points, 3,468-point k-mesh for the density of states): 34 s on 4 vCPUs (AMD EPYC)."]}}